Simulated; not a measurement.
{"formula": "RhV4S8", "space_group": "P-1", "property": "Bader charges", "method": {"name": "r²SCAN, with Bader's analysis of the density", "program": "our DFT code", "known_error": "In our tests on over 100 crystals, our DFT code's and VASP's mean charges of an element differed by 0.01 e in the median, and by about 0.3 e at most, in perchlorates, where our DFT code's match a calculation with all the electrons."}, "notes": ["A Bader charge is not an oxidation state: in a salt it's usually smaller, and in an alloy it also counts how the atoms share the space.", "Our own script averages the atoms' charges, and gives any maximum of the density on a bond between two like atoms of a non-metal or metalloid to those atoms.", "Electrons between the atoms, as in an electride, count as an atom's unless the density has a maximum there.", "The remaining notes are on the crystal's structure and ground state.", "r²SCAN can give a metal moments that are too large, or that the real one lacks, and can choose the wrong order."], "caution": "The crystal's structure or ground state is in some doubt; see the notes after the results.", "values": {"mean_charges_e": {"Rh": 0.57, "V": 1.53, "S": -0.84}, "mean_basin_volumes_Å3": {"Rh": 14.1, "V": 9.1, "S": 21.4}}, "structure": {"cell": {"a": 6.446, "b": 6.558, "c": 6.759, "alpha": 104.55, "beta": 106.05, "gamma": 116.4}, "sites": [["Rh", "1a", 0, 0, 0], ["V", "2i", 0.2121, 0.7058, 0.4834], ["V", "2i", 0.2365, 0.7217, 0.9772], ["S", "2i", 0.2138, 0.4492, 0.1692], ["S", "2i", 0.2186, 0.4478, 0.6657], ["S", "2i", 0.2856, 0.027, 0.8274], ["S", "2i", 0.3049, 0.0186, 0.3218]], "relaxed_in": "r²SCAN", "starting_structure": "a calculated one from the Alexandria database"}, "ground_state": {"method": "r²SCAN", "program": "our DFT code", "energy_above_hull_meV_per_atom": 18, "magnetic_order": "antiferromagnetic"}, "notes_on_the_results": {"notes": ["The remaining notes are on the crystal's structure and ground state.", "The crystal's relaxation began in space group C2/m with 13 atoms in the primitive cell, and didn't keep that symmetry.", "The ground state's bands, in r²SCAN, touch or overlap only slightly, and that functional can close a real gap."]}, "run_times": {"this_property": ["Our DFT code, r²SCAN single point with Bader charges (26 atoms, 224 k-points, spin-polarised): 2.0 min on 16 vCPUs (AMD EPYC)."]}}